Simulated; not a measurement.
{"series": "Br on S in 2H-WS₂", "what_changes": "the dopant's concentration, and with it the shape of its ordered array", "about": "These values are gathered from the members' own records, and the series may have further members that aren't given here. A pair of members is compared in the methods that have both. The methods disagree on it if two put it in opposite orders, each by more than any stated margin, and it's otherwise too close to tell if one is within that margin. Signs are counted likewise. A percentage is null where the mean size is within the margin. Agreement between methods doesn't show that they're right.", "quantities": [{"quantity": "free electrons for each dopant, with holes negative", "methods_and_checks": ["Plane-wave PAW calculations in VASP 6.6.1 (our patched build) of ordered supercells with the undoped lattice, on r²SCAN's structures (with rVV10 in a layered host), with no spin–orbit coupling. Our own script unfolds their bands onto the host's."], "members": [{"member": "1% of the S sites (3.7×10²⁰ cm⁻³)", "note": "In TASK and LAK it has a moment. In r²SCAN, TASK and LAK its carriers are neither clearly free nor clearly bound. In r²SCAN, TASK and LAK a band edge isn't well defined."}, {"member": "1.56% of the S sites (5.7×10²⁰ cm⁻³)", "note": "In TASK and LAK it has a moment. In TASK and LAK its carriers are neither clearly free nor clearly bound. In TASK and LAK a band edge isn't well defined.", "r²SCAN": 1.0}, {"member": "2.08% of the S sites (7.7×10²⁰ cm⁻³)", "note": "In TASK and LAK it has a moment. In r²SCAN, TASK and LAK its carriers are neither clearly free nor clearly bound. In TASK a band edge isn't well defined."}, {"member": "6.25% of the S sites (2.3×10²¹ cm⁻³)", "note": "In TASK its carriers are neither clearly free nor clearly bound. In TASK a band edge isn't well defined.", "HSE06": 1.0, "r²SCAN": 1.0, "LAK": 1.0}]}, {"quantity": "the change in the gap between the host's band edges, at the undoped lattice, in eV", "methods_and_checks": ["Plane-wave PAW calculations in VASP 6.6.1 (our patched build) of ordered supercells with the undoped lattice, on r²SCAN's structures (with rVV10 in a layered host), with no spin–orbit coupling. Our own script unfolds their bands onto the host's. None of these functionals has the carriers' dynamical screening, which narrows a real doped crystal's gap, and only the hybrid has part of their exchange. The gap's narrowing by carriers missed our check: for Si in β-Ga₂O₃ and Zn in GaAs, HSE06 gave only about 12% of that inferred from measurements, and the meta-GGAs about 5%. For 11 isovalent dopants in tetrahedral hosts and In₂O₃, HSE06's change of gap, with the lattice free, always had the measured sign, and a median error of 0.02 eV, or 18% (15 to 34% in the meta-GGAs). It missed our check on the differences between one host's dopants. The array's shape matters. For 147 dopants in two shapes of cell, scaled to one concentration, r²SCAN's change of gap differed by a median of 0.012 eV (28% of it), and for one in ten by over 0.04 eV, or more than its own size. The edges are the host's own, at Γ and at 0.53 of the way from Γ to K, and each is the mean of any states that the dopant splits, at one k-point of the cell. Its own states, a split-off one or another valley may lie further into the gap."], "members": [{"member": "1% of the S sites (3.7×10²⁰ cm⁻³)", "note": "In TASK and LAK it has a moment. In r²SCAN, TASK and LAK its carriers are neither clearly free nor clearly bound. In r²SCAN, TASK and LAK a band edge isn't well defined."}, {"member": "1.56% of the S sites (5.7×10²⁰ cm⁻³)", "note": "In TASK and LAK it has a moment. In TASK and LAK its carriers are neither clearly free nor clearly bound. In TASK and LAK a band edge isn't well defined.", "r²SCAN": -0.073}, {"member": "2.08% of the S sites (7.7×10²⁰ cm⁻³)", "note": "In TASK and LAK it has a moment. In r²SCAN, TASK and LAK its carriers are neither clearly free nor clearly bound. In TASK a band edge isn't well defined.", "r²SCAN": -0.067, "LAK": -0.057}, {"member": "6.25% of the S sites (2.3×10²¹ cm⁻³)", "note": "In TASK its carriers are neither clearly free nor clearly bound. In TASK a band edge isn't well defined.", "HSE06": -0.292, "r²SCAN": -0.198, "LAK": -0.187}], "agreement": {"margin": 0.01, "all methods": {"on_each_member's_sign": {"agree": 2, "disagree": 0}, "on_each_pair's_order": {"agree": 1, "disagree": 0}}, "LAK against r²SCAN": {"on_each_member's_sign": {"agree": 2, "disagree": 0}, "on_each_pair's_order": {"agree": 1, "disagree": 0}, "mean_difference": 0.0105, "mean_absolute_difference_as_percent_of_the_mean_size": 7.9, "mean_absolute_difference_in_changes_between_members_as_percent_of_their_mean_size": 0.8}}}, {"quantity": "the change in the gap once the lattice is free, in eV", "methods_and_checks": ["Plane-wave PAW calculations in VASP 6.6.1 (our patched build) of ordered supercells with the undoped lattice, on r²SCAN's structures (with rVV10 in a layered host), with no spin–orbit coupling. Our own script unfolds their bands onto the host's. None of these functionals has the carriers' dynamical screening, which narrows a real doped crystal's gap, and only the hybrid has part of their exchange. The gap's narrowing by carriers missed our check: for Si in β-Ga₂O₃ and Zn in GaAs, HSE06 gave only about 12% of that inferred from measurements, and the meta-GGAs about 5%. For 11 isovalent dopants in tetrahedral hosts and In₂O₃, HSE06's change of gap, with the lattice free, always had the measured sign, and a median error of 0.02 eV, or 18% (15 to 34% in the meta-GGAs). It missed our check on the differences between one host's dopants. The array's shape matters. For 147 dopants in two shapes of cell, scaled to one concentration, r²SCAN's change of gap differed by a median of 0.012 eV (28% of it), and for one in ten by over 0.04 eV, or more than its own size. The edges are the host's own, at Γ and at 0.53 of the way from Γ to K, and each is the mean of any states that the dopant splits, at one k-point of the cell. Its own states, a split-off one or another valley may lie further into the gap. To that is added the undoped host's change of gap, in r²SCAN+rVV10, under the strain that would free the doped cell."], "members": [{"member": "1% of the S sites (3.7×10²⁰ cm⁻³)", "note": "In TASK and LAK it has a moment. In r²SCAN, TASK and LAK its carriers are neither clearly free nor clearly bound. In r²SCAN, TASK and LAK a band edge isn't well defined."}, {"member": "1.56% of the S sites (5.7×10²⁰ cm⁻³)", "note": "In TASK and LAK it has a moment. In TASK and LAK its carriers are neither clearly free nor clearly bound. In TASK and LAK a band edge isn't well defined.", "r²SCAN": -0.066}, {"member": "2.08% of the S sites (7.7×10²⁰ cm⁻³)", "note": "In TASK and LAK it has a moment. In r²SCAN, TASK and LAK its carriers are neither clearly free nor clearly bound. In TASK a band edge isn't well defined.", "r²SCAN": -0.056, "LAK": -0.047}, {"member": "6.25% of the S sites (2.3×10²¹ cm⁻³)", "note": "In TASK its carriers are neither clearly free nor clearly bound. In TASK a band edge isn't well defined.", "HSE06": -0.248, "r²SCAN": -0.154, "LAK": -0.144}], "agreement": {"margin": 0.01, "all methods": {"on_each_member's_sign": {"agree": 2, "disagree": 0}, "on_each_pair's_order": {"agree": 1, "disagree": 0}}, "LAK against r²SCAN": {"on_each_member's_sign": {"agree": 2, "disagree": 0}, "on_each_pair's_order": {"agree": 1, "disagree": 0}, "mean_difference": 0.0095, "mean_absolute_difference_as_percent_of_the_mean_size": 9.0, "mean_absolute_difference_in_changes_between_members_as_percent_of_their_mean_size": 1.0}}}, {"quantity": "the lattice's mean linear strain over the dopants' density, in Å³", "methods_and_checks": [{"for": ["1% of the S sites (3.7×10²⁰ cm⁻³)", "2.08% of the S sites (7.7×10²⁰ cm⁻³)"], "about": "r²SCAN+rVV10 in VASP 6.6.1 (our patched build): the stress of an ordered supercell, relaxed at the undoped lattice, over the host's stiffness. Against measured lattices, for 17 dopants in Si, Ge, diamond, GaAs, GaSb and two oxides, the median error in the strain over the dopants' density was 0.25 Å³, or 9%, with every sign right, which passed our check. In those oxides, Nb's in SrTiO₃ was 1% too large, and Sn's in In₂O₃ 37% too small. It has no layered host."}, {"for": ["1.56% of the S sites (5.7×10²⁰ cm⁻³)", "6.25% of the S sites (2.3×10²¹ cm⁻³)"], "about": "r²SCAN+rVV10 in VASP 6.6.1 (our patched build): the stress of an ordered supercell, relaxed at the undoped lattice, over the host's stiffness. Against measured lattices, for 17 dopants in Si, Ge, diamond, GaAs, GaSb and two oxides, the median error in the strain over the dopants' density was 0.25 Å³, or 9%, with every sign right, which passed our check. In those oxides, Nb's in SrTiO₃ was 1% too large, and Sn's in In₂O₃ 37% too small. It has no layered host. "}], "members": [{"member": "1% of the S sites (3.7×10²⁰ cm⁻³)", "note": "In TASK and LAK it has a moment. In r²SCAN, TASK and LAK its carriers are neither clearly free nor clearly bound. In r²SCAN, TASK and LAK a band edge isn't well defined.", "r²SCAN+rVV10": 0.81}, {"member": "1.56% of the S sites (5.7×10²⁰ cm⁻³)", "note": "In TASK and LAK it has a moment. In TASK and LAK its carriers are neither clearly free nor clearly bound. In TASK and LAK a band edge isn't well defined.", "r²SCAN+rVV10": 1.01}, {"member": "2.08% of the S sites (7.7×10²⁰ cm⁻³)", "note": "In TASK and LAK it has a moment. In r²SCAN, TASK and LAK its carriers are neither clearly free nor clearly bound. In TASK a band edge isn't well defined.", "r²SCAN+rVV10": 1.1}, {"member": "6.25% of the S sites (2.3×10²¹ cm⁻³)", "note": "In TASK its carriers are neither clearly free nor clearly bound. In TASK a band edge isn't well defined.", "r²SCAN+rVV10": 1.58}]}, {"quantity": "the strain across c over the dopants' density, in Å³", "methods_and_checks": [{"for": ["1% of the S sites (3.7×10²⁰ cm⁻³)", "2.08% of the S sites (7.7×10²⁰ cm⁻³)"], "about": "r²SCAN+rVV10 in VASP 6.6.1 (our patched build): the stress of an ordered supercell, relaxed at the undoped lattice, over the host's stiffness. Against measured lattices, for 17 dopants in Si, Ge, diamond, GaAs, GaSb and two oxides, the median error in the strain over the dopants' density was 0.25 Å³, or 9%, with every sign right, which passed our check. In those oxides, Nb's in SrTiO₃ was 1% too large, and Sn's in In₂O₃ 37% too small. It has no layered host."}, {"for": ["1.56% of the S sites (5.7×10²⁰ cm⁻³)", "6.25% of the S sites (2.3×10²¹ cm⁻³)"], "about": "r²SCAN+rVV10 in VASP 6.6.1 (our patched build): the stress of an ordered supercell, relaxed at the undoped lattice, over the host's stiffness. Against measured lattices, for 17 dopants in Si, Ge, diamond, GaAs, GaSb and two oxides, the median error in the strain over the dopants' density was 0.25 Å³, or 9%, with every sign right, which passed our check. In those oxides, Nb's in SrTiO₃ was 1% too large, and Sn's in In₂O₃ 37% too small. It has no layered host. "}], "members": [{"member": "1% of the S sites (3.7×10²⁰ cm⁻³)", "note": "In TASK and LAK it has a moment. In r²SCAN, TASK and LAK its carriers are neither clearly free nor clearly bound. In r²SCAN, TASK and LAK a band edge isn't well defined.", "r²SCAN+rVV10": 0.16}, {"member": "1.56% of the S sites (5.7×10²⁰ cm⁻³)", "note": "In TASK and LAK it has a moment. In TASK and LAK its carriers are neither clearly free nor clearly bound. In TASK and LAK a band edge isn't well defined.", "r²SCAN+rVV10": 0.29}, {"member": "2.08% of the S sites (7.7×10²⁰ cm⁻³)", "note": "In TASK and LAK it has a moment. In r²SCAN, TASK and LAK its carriers are neither clearly free nor clearly bound. In TASK a band edge isn't well defined.", "r²SCAN+rVV10": 0.32}, {"member": "6.25% of the S sites (2.3×10²¹ cm⁻³)", "note": "In TASK its carriers are neither clearly free nor clearly bound. In TASK a band edge isn't well defined.", "r²SCAN+rVV10": 0.5}]}, {"quantity": "the strain along c over the dopants' density, in Å³", "methods_and_checks": [{"for": ["1% of the S sites (3.7×10²⁰ cm⁻³)", "2.08% of the S sites (7.7×10²⁰ cm⁻³)"], "about": "r²SCAN+rVV10 in VASP 6.6.1 (our patched build): the stress of an ordered supercell, relaxed at the undoped lattice, over the host's stiffness. Against measured lattices, for 17 dopants in Si, Ge, diamond, GaAs, GaSb and two oxides, the median error in the strain over the dopants' density was 0.25 Å³, or 9%, with every sign right, which passed our check. In those oxides, Nb's in SrTiO₃ was 1% too large, and Sn's in In₂O₃ 37% too small. It has no layered host."}, {"for": ["1.56% of the S sites (5.7×10²⁰ cm⁻³)", "6.25% of the S sites (2.3×10²¹ cm⁻³)"], "about": "r²SCAN+rVV10 in VASP 6.6.1 (our patched build): the stress of an ordered supercell, relaxed at the undoped lattice, over the host's stiffness. Against measured lattices, for 17 dopants in Si, Ge, diamond, GaAs, GaSb and two oxides, the median error in the strain over the dopants' density was 0.25 Å³, or 9%, with every sign right, which passed our check. In those oxides, Nb's in SrTiO₃ was 1% too large, and Sn's in In₂O₃ 37% too small. It has no layered host. "}], "members": [{"member": "1% of the S sites (3.7×10²⁰ cm⁻³)", "note": "In TASK and LAK it has a moment. In r²SCAN, TASK and LAK its carriers are neither clearly free nor clearly bound. In r²SCAN, TASK and LAK a band edge isn't well defined.", "r²SCAN+rVV10": 2.1}, {"member": "1.56% of the S sites (5.7×10²⁰ cm⁻³)", "note": "In TASK and LAK it has a moment. In TASK and LAK its carriers are neither clearly free nor clearly bound. In TASK and LAK a band edge isn't well defined.", "r²SCAN+rVV10": 2.45}, {"member": "2.08% of the S sites (7.7×10²⁰ cm⁻³)", "note": "In TASK and LAK it has a moment. In r²SCAN, TASK and LAK its carriers are neither clearly free nor clearly bound. In TASK a band edge isn't well defined.", "r²SCAN+rVV10": 2.67}, {"member": "6.25% of the S sites (2.3×10²¹ cm⁻³)", "note": "In TASK its carriers are neither clearly free nor clearly bound. In TASK a band edge isn't well defined.", "r²SCAN+rVV10": 3.75}]}]}